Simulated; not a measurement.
{"formula": "Zr3Co2", "space_group": "Immm", "property": "a calculation that gave no result", "of": {"calculation": "the spins' linear response", "settings": {"transition": "Néel", "functional": "r2SCAN"}}, "method": {"name": "the spins' linear response, for the crystal as relaxed in r²SCAN", "program": "dft"}, "notes": ["The remaining notes are on the crystal's structure and ground state.", "r²SCAN puts the magnetic metals Cr, Fe and Co too low in energy beside many of their compounds, so one that has been made can seem unstable, most of all where that element is among its competing phases."], "caution": "The crystal's structure or ground state is in some doubt; see the notes after the results.", "structure": {"cell": {"a": 3.89, "b": 5.474, "c": 8.229}, "sites": [["Zr", "2a", 0, 0, 0], ["Zr", "4j", 0.5, 0, 0.3015], ["Co", "4h", 0, 0.2221, 0.5]], "relaxed_in": "r²SCAN", "starting_structure": "a calculated one from the Alexandria database"}, "ground_state": {"method": "r²SCAN", "program": "dft", "energy_above_hull_meV_per_atom": 141, "magnetic_order": "antiferromagnetic", "kind_of_order_is_decided_in_this_method": false}, "notes_on_the_results": {"notes": ["The calculation in r²SCAN gave no ordering temperature. In this calculation the moments die, so there is nothing to couple.", "The remaining notes are on the crystal's structure and ground state.", "The magnetic order is undecided, since the lowest states are too close to rank with confidence. DFT often gives a metal weak moments that the real one lacks, so this one's may not be real."]}, "run_times": {"this_calculation": ["r²SCAN single point (10 atoms, 96 k-points, spin-polarised, light settings): 29 s on 4 vCPUs (Intel Xeon)."]}}